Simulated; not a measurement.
{"step": "Ir(hfac)(CO)2* → Ir(hfac)(CO)* + CO*", "covered_by": "B*, 4 in the cell, or 2.2 a nm²", "abbreviations": {"hfac": "hexafluoroacetylacetonate, C5HO2F6"}, "face": "Ir(211)", "about": "Part of a network of reactions for the thermal atomic layer deposition of Ir on itself. The slab was cut from the crystal at rev-vdW-DF2's lattice (a = 3.859 Å), and is 8.5 Å thick, with its lowest 50% of atoms held. It has (111) terraces three atoms wide, between (100) steps. In rev-vdW-DF2's tests of this slab with Cl, CO and an adatom, a finer k-mesh than the energies' moved an energy of adsorption by up to 0.008 eV (0.4%), a wider cell (where the site was the same) by 0.009 eV (0.5%), and more held layers by 0.02 eV (1.2%), where the percentages are of those energies' mean size.", "method": "Plane-wave PAW DFT in our DFT code. rev-vdW-DF2 made the structures and vibrations, from starts that learned potentials proposed, and r²SCAN+rVV10, optB88-vdW and RPBE are single points on those structures. optB88-vdW is close kin to rev-vdW-DF2, so their agreement shows little. RPBE has no dispersion, so it binds large fragments too weakly, to the slab and to each other. A star marks what is adsorbed. Energies are electronic, with no zero-point energy unless they say so. PET-MAD ran with D3 dispersion. The slab is Ir120, with its lowest 60 atoms held, in a cell of 1.82 nm² by 27.5 Å, with a dipole correction. Its k-mesh is 2×2 shifted for structures and 2×2 shifted for energies, which are extrapolated from a Gaussian smearing of 0.2 eV. Each energy had a search for lower electronic states. rev-vdW-DF2's also tested for a magnet, and the other methods have spin only where it found one. In a bond or a structure the slab's atoms are marked (s) and the layer's (l), and z is from the slab's highest atom under the layer alone. Atoms count as bonded within 1.22 times the sum of their covalent radii plus 0.1 Å, and hollows of different stacking aren't told apart. Wavenumbers are with the slab held still, so by the reduced mass the stretch of a bond to one of its atoms is too low, by up to about half where that atom is much the lighter. The layer is held still too, so the stretch of a heavy atom's bond to one of its light atoms can be several times too low. The layer serves as the surface. Its atoms stay near their places in the lowest arrangement found in which all touch the slab, and none of the slab's moves by over about 1.8 Å. Each energy is taken against that layer alone. Whatever the equation names is added to the whole layer. Whether such a layer would form, or last at a process's temperature, isn't tested here. Each reactant and product is at its lowest found, in a cell of its own with the whole layer.", "the_layer_alone_in_rev-vdW-DF2": {"copies_by_their_bonds": {"B to 4 Ir": 4}}, "search": "The learned potential PET-MAD began 18 scans and 40 guesses with the bonds half made, and refined the lowest. DFT tried 3 of its lowest paths, and a lower one may exist. Moves between sites are taken to be faster than the step.", "known_errors": ["Against 15 barriers of small molecules on Ru, Rh, Ir and NiAl, derived from measurements (three are those of functionals that match molecular beams, one of them RPBE), the mean absolute error was 0.41 eV (46% of the mean size) in rev-vdW-DF2, 0.50 (55%) in r²SCAN+rVV10, 0.35 (39%) in optB88-vdW and 0.16 (18%) in RPBE. On average rev-vdW-DF2 put the 7 from the gas 0.56 eV (77%) too low, the 5 splittings on the surface 0.29 eV (31%) too low and the 3 recombinations 0.28 eV (22%) too high. In rev-vdW-DF2, 29 differences between them of over 0.2 eV (0.87 on average) were 58% off, and 86% had the right sign. So rev-vdW-DF2 missed our pass mark (0.2 eV and 25%, with differences under 50% off and 85% right in sign). RPBE met it. Trends between faces are barely tested. No measured case had a halogen, a precursor or a large ligand, or was on Mo or a silicide.", "In all 26 whole reactions that were checked against tabulated enthalpies (of metal halides, carbonyls and RuO₄), all four methods put the way from the gaseous precursor to the film too far uphill, by a mean 1.6 to 1.9 eV a molecule (47% to 57% of the mean size). Their spread doesn't show this error, and how it's shared among the steps is unknown.", "That check is of clean faces. Among spectators only two values were checked, water's binding among O on Ru and CO's barrier to burning among O on Rh (with 0.44 of a layer, against the measured 0.5), and the mean absolute error was 0.18 eV (20% of the mean size) in rev-vdW-DF2, 0.33 (37%) in r²SCAN+rVV10, 0.18 (21%) in optB88-vdW and 0.27 (30%) in RPBE. These are too few for a pass.", "A lower arrangement may exist. A fragment that is no step's reactant has seldom had such a start.", "Of 161 random states and tops on covered faces, a search twice as long from another seed found one lower by over 0.1 eV for 29 (18%), by 1.12 eV at most, and only a higher one for 25. It found one for 1 of the 2 that had none.", "In 14 random cases with no spin in the narrower cells, VASP's r²SCAN+rVV10 gave the saddles' heights over their two ends within 0.008 eV of this program's on average (1.0% of their mean size), and 0.04 eV at worst."], "outcome": "The top is a saddle that was converged on DFT's forces, with a negative curvature along its mode. DFT relaxations from its two sides gave the structures before and after it. Those could stop at 0.05 eV/Å, so either may be a shelf and no true minimum.", "top_above_the_reactants_eV": {"covered": {"rev-vdW-DF2": 0.22, "r²SCAN+rVV10": 0.14, "optB88-vdW": 0.23, "RPBE": 0.4, "range": "0.26 eV, 105% of their mean size (0.09 eV without RPBE)"}, "clean": {"rev-vdW-DF2": 0.02, "r²SCAN+rVV10": 0.01, "optB88-vdW": 0.01, "RPBE": 0.0}}, "top_above_the_free_molecule_eV": {"covered": {"rev-vdW-DF2": -3.12, "r²SCAN+rVV10": -3.75, "optB88-vdW": -3.18, "RPBE": -1.22, "range": "2.53 eV, 90% of their mean size (0.63 eV without RPBE)", "signs": "agree"}, "clean": {"rev-vdW-DF2": -4.18, "r²SCAN+rVV10": -5.0, "optB88-vdW": -4.11, "RPBE": -1.64}}, "rise_of_the_top_from_the_clean_face_eV": {"rev-vdW-DF2": 1.06, "r²SCAN+rVV10": 1.24, "optB88-vdW": 0.93, "RPBE": 0.43, "range": "0.81 eV, 89% of their mean size (0.31 eV without RPBE)", "signs": "agree"}, "rates": {"about": "By transition-state theory, at kT/h over the highest in free energy of the top and the two sides, with no tunnelling, diffusion or count of equivalent paths. Where two fragments meet, a constant is per site, and is to be multiplied by both coverages. The adsorbate's atoms vibrate harmonically on a rigid slab, with imaginary modes and those under 50 cm⁻¹ raised to that, which understates the entropy of what is loosely bound. They leave out the layer's own vibrations and the entropy of its arrangements. The products apart have no energy here, so no rise to them is counted.", "°C": [200, 300, 400], "forward": {"rev-vdW-DF2_zero_point_change_to_the_top_eV": -0.01, "rev-vdW-DF2_prefactor_over_the_top_at_300_°C_per_s": "6.9e+12", "log10_rate_constant_per_s": {"rev-vdW-DF2": [10.6, 11.0, 11.3], "r²SCAN+rVV10": [11.5, 11.7, 11.9], "optB88-vdW": [10.5, 11.0, 11.3], "RPBE": [8.7, 9.4, 9.9], "range": [2.8, 2.3, 2.0], "range_without_RPBE": [1.0, 0.7, 0.6]}}, "from_the_gas": {"about": "Of an ideal gas that is trapped at every collision, and then either leaves or takes this step, on 15 sites a nm².", "collisions_per_site_and_s_at_10_Pa": [3800.0, 3400.0, 3200.0], "log10_chance_per_collision": {"rev-vdW-DF2": [0.0, 0.0, 0.0], "r²SCAN+rVV10": [0.0, 0.0, 0.0], "optB88-vdW": [0.0, 0.0, 0.0], "RPBE": [0.0, 0.0, 0.0], "range": [0.0, 0.0, 0.0], "range_without_RPBE": [0.0, 0.0, 0.0]}}}, "in_rev-vdW-DF2": {"apart": {"Ir(hfac)(CO)2*": "Ir to 1 B and 2 Ir; C to 1 Ir (×2)"}, "along_the_path": {"before": {"eV_against_the_top_on_the_structures_mesh": -0.05, "parting_Ir1–C4_Å": 2.13, "bonded": "Ir to 3 Ir; C to 1 Ir (×2)"}, "top": {"eV_against_the_top_on_the_structures_mesh": 0.0, "parting_Ir1–C4_Å": 2.55, "bonded": "Ir to 3 Ir; C to 1 Ir (×2)"}, "after": {"eV_against_the_top_on_the_structures_mesh": -0.03, "parting_Ir1–C4_Å": 3.08, "bonded": "Ir to 3 Ir; C to 1 Ir (×2)"}}, "at_the_top": {"bonds_to_the_slab_Å": {"Ir1–Ir(s)": [2.63, 2.67, 2.7], "C2–Ir(s)": [1.99], "C4–Ir(s)": [1.88]}, "own_bonds_Å": {"Ir1–C2": 2.02, "C2–O3": 1.18, "C4–O5": 1.16, "Ir1–O6": 2.02, "O6–C7": 1.28, "C7–C8": 1.39, "C8–C10": 1.4, "Ir1–O11": 2.04, "C10–O11": 1.27, "C10–C12": 1.54, "C12–F13": 1.35, "C12–F14": 1.34, "C12–F15": 1.35, "C7–C16": 1.54, "C16–F17": 1.35, "C16–F18": 1.35, "C16–F19": 1.34}, "bader_charge_e": -0.34, "bader_charges_e": {"Ir1": 0.68, "C2": 0.82, "O3": -1.06, "C4": 0.89, "O5": -1.08, "O6": -1.04, "C7": 0.76, "C8": -0.0, "C10": 0.79, "O11": -1.03, "C12": 1.78, "F13": -0.61, "F14": -0.63, "F15": -0.63, "C16": 1.78, "F17": -0.61, "F18": -0.63, "F19": -0.63}, "work_function_eV": {"the_layer_alone": 5.61, "with_it": 5.69}, "wavenumbers_cm-1": "77i 21 31 32 35 41 50 51 69 75 90 97 122 131 155 184 207 221 244 252 259 310 325 347 392 420 441 465 476 486 486 507 508 512 586 588 667 682 720 733 800 817 929 1074 1084 1091 1118 1135 1144 1201 1281 1412 1516 1532 1826 1939 3145", "structure_Å": "Ir1 0.00 0.00 1.80; C2 1.69 -1.07 2.11; O3 2.23 -1.39 3.11; C4 1.57 2.00 1.88; O5 1.91 2.34 2.95; O6 -1.41 1.32 2.41; C7 -2.53 1.00 2.94; C8 -3.01 -0.27 3.25; H9 -4.01 -0.37 3.66; C10 -2.23 -1.43 3.11; O11 -1.04 -1.53 2.66; C12 -2.80 -2.77 3.61; F13 -2.45 -2.95 4.91; F14 -2.32 -3.80 2.90; F15 -4.15 -2.79 3.54; C16 -3.39 2.23 3.31; F17 -2.94 2.75 4.48; F18 -4.69 1.90 3.47; F19 -3.30 3.18 2.37; Ir(s) -0.61 -0.17 -0.75; Ir(s) 1.24 1.65 0.07; Ir(s) 1.76 -1.10 0.13"}}, "notes": ["Ir(hfac)(CO)2* is bound differently on the clean face (Ir to 5 Ir; C to 1 Ir (×4); O to 1 Ir), so the two faces' values are of unlike states.", "The two faces' tops are bound in unlike ways, so their difference includes a change of path."], "doubts": ["Some of these results are doubtful; see the notes after them."], "notes_on_the_results": {"doubts": ["In rev-vdW-DF2 1 of 4 starts of Ir(hfac)(CO)2* on the clean face didn't stay as they were. The lowest of those became Ir(hfac)(CO)* + CO*, 0.40 eV below the given state, which may be short-lived."]}, "run_times": ["a search for a fragment's layers with the learned potential PET-MAD (163 atoms): 7,019 s on 16 vCPUs (AMD EPYC).", "anneals by molecular dynamics, and relaxations with a learned potential, and not DFT (124 atoms): 29 s on one shared H100.", "relaxations with a learned potential, and not DFT (124 atoms): 1 s on one shared H100.", "rev-vdW-DF2 relaxation of a slab in our DFT code, 4 runs (124 atoms): 175 to 586 s each on 16 vCPUs (AMD EPYC, Intel Xeon).", "rev-vdW-DF2 single point on a slab in our DFT code, with a search for lower electronic states, 4 runs (124 to 143 atoms): 97 to 1,344 s each on 16 vCPUs (AMD EPYC, Intel Xeon).", "a search for a fragment's poses with the learned potential PET-MAD (143 atoms): 2,966 s on 16 vCPUs (AMD EPYC).", "a search for a step's saddles with the learned potential PET-MAD (143 atoms): 2,392 s on 16 vCPUs (AMD EPYC).", "rev-vdW-DF2 search for a saddle and its ends in our DFT code, with the learned potential PET-MAD choosing the steps (143 atoms): 3,661 s on 16 vCPUs (AMD EPYC).", "r²SCAN+rVV10 single point on a slab in our DFT code, with a search for lower electronic states, 2 runs (124 to 143 atoms): 556 to 761 s each on 16 vCPUs (Intel Xeon).", "optB88-vdW single point on a slab in our DFT code, with a search for lower electronic states, 2 runs (124 to 143 atoms): 88 to 121 s each on 16 vCPUs (AMD EPYC).", "RPBE single point on a slab in our DFT code, with a search for lower electronic states, 2 runs (124 to 143 atoms): 131 to 227 s each on 16 vCPUs (AMD EPYC, Intel Xeon).", "rev-vdW-DF2 force constants of an adsorbate by finite differences in our DFT code, 4 runs (143 atoms): 1,474 to 4,064 s each on 16 vCPUs (AMD EPYC, Intel Xeon)."]}